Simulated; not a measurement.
{"formula": "K2AgUCl8", "space_group": "P2/m", "property": "band gap", "method": {"name": "HSE06, without phonons or spin–orbit coupling", "program": "dft", "known_error": "We have no test on such magnets, and in our tests on four magnetic dioxides of actinides HSE06 missed the measured gap by 0.3 eV on average."}, "notes": ["The least direct gap is taken within one spin.", "Spin–orbit coupling, which is left out, splits a partly filled f shell, and may change this gap markedly.", "Coordinates of k are in the reciprocal axes of the conventional cell.", "The remaining notes are on the crystal's structure and ground state.", "The ground state's moments on uranium are the spins alone, without the orbital moments that spin–orbit coupling brings. The real moments on uranium, and their order, may be quite different, or they may vanish.", "r²SCAN+U can choose the wrong magnetic order, or give one to a crystal that really has none."], "caution": "The crystal's structure or ground state is in some doubt; see the notes after the results.", "values": {"band_gap_eV": 1.99, "gap_type": "between opposite spins", "valence_top_at": "zone-boundary point k = (0.5, 0.5, 0)", "conduction_bottom_at": "zone-boundary point k = (0, 0, 0.5)", "least_direct_gap_eV": 2.0, "least_direct_gap_at": "zone-boundary point k = (0.5, 0.5, 0)", "band_gap_with_spin_orbit_eV": null, "sizes_of_the_largest_moments_within_atomic_spheres_μB": {"U": 1.06}}, "structure": {"cell": {"a": 6.415, "b": 9.634, "c": 6.638, "beta": 96.1}, "sites": [["K", "2i", 0, 0.2303, 0], ["Ag", "1g", 0.5, 0, 0.5], ["U", "1h", 0.5, 0.5, 0.5], ["Cl", "2m", 0.2539, 0, 0.2099], ["Cl", "2n", 0.262, 0.5, 0.1649], ["Cl", "4o", 0.2781, 0.3112, 0.6331]], "relaxed_in": "r²SCAN+U (U = 1 eV on uranium)", "starting_structure": "a calculated one from the Alexandria database"}, "ground_state": {"method": "r²SCAN+U", "program": "dft", "energy_above_hull_meV_per_atom": 46, "band_gap_eV": 0.86, "band_gap_with_spin_orbit_eV": 0.7, "magnetic_order": "ferromagnetic", "kind_of_order_is_decided_in_this_method": false}, "notes_on_the_results": {"notes": ["The valence top is in the minority spin, and the conduction bottom in the other.", "HSE06 with spin–orbit coupling isn't set up here for magnets. The change that the coupling makes in r²SCAN+U would leave a gap of 1.83 eV, but what it does to this partly filled shell there needn't hold in HSE06.", "The remaining notes are on the crystal's structure and ground state.", "The magnetic order is undecided, since the lowest states are too close to rank with confidence."]}, "run_times": {"this_property": ["HSE06 single point with band energies, 2 runs (12 atoms, 24 k-points, bands at 6 k-points, spin-polarised): 4.5 to 5.7 min each on 16 vCPUs (Intel Xeon).", "PBEsol+U single point, 2 runs (12 atoms, 8 k-points, spin-polarised): 16 s each on 4 vCPUs (Intel Xeon).", "PBEsol+U search for the lowest filling of the orbitals (12 atoms, 8 k-points, spin-polarised, light settings): 2.8 min on 4 vCPUs (Intel Xeon).", "Together these used 3.0 vCPU-hours."]}}